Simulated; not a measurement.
{"formula": "Na2ZnSn2S6", "space_group": "Fdd2", "property": "the gap in a hybrid made for molecules, with unscreened exchange at long range", "method": {"name": "a long-range corrected hybrid, starting from the crystal as relaxed in r²SCAN+rVV10", "program": "dft", "settings": {"hybrid": "LC-wPBE"}, "run_in": "LC-ωPBE", "as_run": ["The DFT code calculated the crystal as relaxed in r²SCAN+rVV10, with no atom moved, in LC-ωPBE, which has no exact exchange at short range and 100% at long range, on PBE."], "in_general": "CAM-B3LYP (Yanai et al., 2004) and LC-ωPBE (Vydrov and Scuseria, 2006) lack a crystal's screening. Spin–orbit coupling and zero-point motion are left out. Allowing for those, in our tests CAM-B3LYP's gaps were 1 to 3 eV too wide in semiconductors and main-group oxides, and LC-ωPBE's 4 to 5, reaching 5 and 7 with partly filled d shells. CAM-B3LYP was within about 1 eV in alkali halides and alkaline-earth fluorides. The DFT code gives the levels and the moments. Our own scripts find the band edges, taking levels between the k-mesh's points from a like hybrid of shorter range."}, "notes": ["The DFT code calculated the crystal as relaxed in r²SCAN+rVV10, with no atom moved, in LC-ωPBE, which has no exact exchange at short range and 100% at long range, on PBE."], "structure": {"cell": {"a": 13.008, "b": 23.448, "c": 7.241}, "sites": [["Na", "16b", 0.0785, 0.2005, 0], ["Zn", "8a", 0, 0, 0.2376], ["Sn", "16b", 0.1225, 0.1111, 0.5143], ["S", "16b", 0.0372, 0.4208, 0.5545], ["S", "16b", 0.0547, 0.3629, 0.0762], ["S", "16b", 0.1044, 0.2648, 0.6724]], "relaxed_in": "r²SCAN+rVV10", "starting_structure": "a measured one from the Crystallography Open Database"}, "values": {"band_gap_by_LC-ωPBE_in_eV": 7.81}, "notes_on_the_results": {"notes": ["Band gap (LC-ωPBE): 7.81 eV, direct, at Γ. r²SCAN+rVV10's own gap is 2.18 eV, and direct."]}, "run_times": {"this_calculation": ["LC-ωPBE single point (22 atoms, 24 k-points): 81 s on 32 vCPUs (AMD EPYC)."]}}